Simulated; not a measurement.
{"formula": "C12H14Br2I4N2Pb", "space_group": "P2_1/c", "property": "refractive index and optical absorption", "method": {"name": "r²SCAN with spin–orbit coupling, by independent particles, with the shift that would give HSE06's gap without the coupling, and without excitons, local fields or phonons", "program": "dft", "known_error": "In our tests it missed 15 measured gaps of compounds of Tl, Pb or Bi by 0.4 eV on average, mostly too low, and eight refractive indices were 4% too high."}, "notes": ["Each transition is smeared by 0.1 eV, which limits how well an onset is placed.", "Local fields would lower the index and the absorption most for light polarised perpendicular to its layers. In our tests on four layered semiconductors, that index less the one within the layers was 0.2 to 0.6 too high, so a large birefringence may be half the real one, and a small one many times too small or of the wrong sign.", "In our tests on five halides of Tl or Pb, HSE06's gap with the coupling was 0.4 to 1.0 eV narrower than the measured one.", "The remaining notes are on the crystal's structure and ground state.", "Without spin–orbit coupling, the gap in r²SCAN+rVV10 of a halide of Tl or Pb is typically about 10% too narrow.", "With spin–orbit coupling a gap in r²SCAN+rVV10 is usually too narrow, so it needn't be nearer the real one than the gap without."], "caution": "The crystal's structure or ground state is in some doubt; see the notes after the results.", "structure": {"cell": {"a": 15.439, "b": 8.04, "c": 9.081, "beta": 99.83}, "sites": [["N", "4e", 0.1817, 0.0046, 0.4656], ["H", "4e", 0.1324, 0.5625, 0.0023], ["H", "4e", 0.1698, 0.1297, 0.4839], ["H", "4e", 0.1775, 0.5103, 0.8516], ["H", "4e", 0.2361, 0.0347, 0.7585], ["H", "4e", 0.3164, 0.6203, 0.8493], ["H", "4e", 0.386, 0.5174, 0.3957], ["H", "4e", 0.4669, 0.6745, 0.9873], ["Pb", "2a", 0, 0, 0], ["C", "4e", 0.2689, 0.5395, 0.0467], ["C", "4e", 0.2865, 0.5119, 0.1995], ["C", "4e", 0.3317, 0.5997, 0.9689], ["C", "4e", 0.3706, 0.5415, 0.2768], ["C", "4e", 0.4161, 0.6297, 0.046], ["C", "4e", 0.4345, 0.5979, 0.1982], ["I", "4e", 0.0394, 0.6712, 0.1977], ["I", "4e", 0.2052, 0.0758, 0.0805], ["Br", "4e", 0.4477, 0.1231, 0.2011]], "relaxed_in": "r²SCAN+rVV10", "starting_structure": "a measured one from the Crystallography Open Database"}, "values": {"refractive_index_at_long_wavelengths": 2.04, "electronic_permittivity": 4.17, "refractive_index_at_589_nm": 2.24, "refractive_index_at_589_nm_by_polarisation": {"along b": 2.15, "at 26° from a": 2.25, "at 36° from c": 2.33}, "birefringence_at_long_wavelengths": 0.212, "birefringence_at_589_nm": 0.182, "abbe_number": null, "onset_of_direct_absorption_at_1_per_μm_eV": 2.11, "onset_above_band_gap_eV": 0.0, "onset_of_direct_absorption_at_10_per_μm_eV": 2.91, "direct_absorption_at_589_nm_per_μm": 0, "efficiency_of_an_ideal_solar_cell_0.5_μm_thick_by_direct_absorption_percent": 18.7}, "ground_state": {"method": "r²SCAN+rVV10", "program": "dft", "energy_above_hull_meV_per_atom": 166, "magnetic_order": "none"}, "notes_on_the_results": {"notes": ["Every transition is moved up by 0.29 eV, which without the coupling would make the least direct gap 2.84 eV, as in HSE06. The coupling narrows r²SCAN's least direct gap by 0.73 eV, to 1.82 eV, which the shift makes 2.11 eV. It narrows r²SCAN's band gap by 0.73 eV, and the same change turns the 2.84 eV in HSE06 into 2.11 eV.", "Some polarisation reaches 1 per μm at 2.11 eV, and at 2.42 eV all of them do, a spread of 0.31 eV. The first polarisation lies along b and the last nearly perpendicular to the bc plane, 90° apart.", "Up to 9 eV, the mean ε₂, smoothed by 0.1 eV, has peaks of 1.6 at 3.0 eV and 4.7 at 5.3 eV.", "The mean index rises by 0.0332 from 656 to 486 nm, for an Abbe number of 37.4, which doesn't count, since the crystal absorbs at or near those wavelengths.", "Sunlight (AM1.5G) offers 12.3 mA/cm² above the band gap of 2.11 eV, of which a film 500 nm thick on a mirror, with no reflection at its front, absorbs 11.2. With only the radiative loss of a perfect absorber with that gap, a film's efficiency would be 18.7%.", "Without the coupling, by the same functional and shift, absorption would reach 1 per μm at 2.96 eV, which is 0.12 eV above its band gap of 2.84 eV; the spread between polarisations would be 0.69 eV; the index at 589 nm would be 2.12; the Abbe number would be 10.6; a film's efficiency would be 5.5%.", "The remaining notes are on the crystal's structure and ground state.", "The ground state's band edges weren't searched for again with spin–orbit coupling, so its gap with that may be too wide."]}, "run_times": {"this_property": ["r²SCAN single point, 2 runs (70 atoms): 11 s (12 k-points) and 22 s (36 k-points) on 16 vCPUs (AMD EPYC).", "r²SCAN single point with band energies, 2 runs (70 atoms, 12 k-points): 16 s (bands at 14 k-points) and 42 s (bands at 63 k-points) on 16 vCPUs (AMD EPYC).", "HSE06 single point with band energies (70 atoms, 9 k-points, bands at 7 k-points): 57 s on 32 vCPUs (AMD EPYC).", "r²SCAN+SOC single point with band energies (70 atoms, 12 k-points, with a search for the band edges over many further k-points): 57 s on 16 vCPUs (AMD EPYC).", "r²SCAN+SOC single point with independent-particle optics (70 atoms, 12 k-points, 96-point k-mesh for the optics, 790 bands): 13 min on 16 vCPUs (AMD EPYC).", "r²SCAN single point with independent-particle optics, 2 runs (70 atoms, 395 bands): 94 s (18 k-points, k·p interpolation between the k-points) and 1.8 min (12 k-points, 96-point k-mesh for the optics) on 16 vCPUs (AMD EPYC).", "Together these used 5.5 vCPU-hours."]}}